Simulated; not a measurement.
{"reaction": "[Pd(H₂O)₄]²⁺ + C₂H₄NO₂⁻ ⇌ [Pd(C₂H₄NO₂)(H₂O)₂]⁺ + 2 H₂O", "what": "Binding of C₂H₄NO₂⁻, to give Pd(II) with 1 × glycinate, at a net charge of +1", "ligand": {"name": "glycinate", "as_a_neutral_molecule": "C₂H₅NO₂", "SMILES_without_its_movable_protons,_and_with_its_donors_numbered": "[NH2:1]CC([O-:2])=[O:3]"}, "about": "An equilibrium in water at 25 °C and infinite dilution, of the sort that decides what wet etches, cleans and polishes dissolve and keep in solution. A complex here has one central atom, and is given in its lowest form found, with whatever number of bound waters that has. Ions and ligands are crossed to fill series, so many of these species would really precipitate, polymerise or react further, or form too slowly to be seen, and none of that is considered.", "series": ["Binding of C₂H₄NO₂⁻, to give M(II) with 1 × glycinate, at a net charge of +1", "Binding of L, with a charge of −1, to give Pd(II) with 1 × L, at a net charge of +1", "Binding of C₂H₄NO₂⁻, to give Pd(II) with n × glycinate, at a net charge of +2 − n"], "method": {"solvent": "There are two models of the water, both inside a continuum. The fuller one gives each solute 12 explicit outer waters, beyond any that are bound to its centre. The other has no outer waters. The continuum has no hydrogen bonds, and hydrates small or highly charged ions too weakly, so without outer waters a reaction that neutralises charge is often too favourable by many powers of ten.", "structures": "The learned potential OrbMol-v2, with a cheap continuum and corrections from DFT, searched the number of bound waters, the donors, the protons' places, the shape and the conformation. The lowest forms were then relaxed in B3LYP-D4 by PySCF, in C-PCM water with SMD's radii, with def2-SVP on H to F, def2-TZVP on heavier atoms (less the main groups' f functions), and diffuse functions on N, chalcogens and halogens. They were ranked by their free energy in ωB97M-V, the main method, less 8 kJ/mol for each bound water, which is our estimate of its gain from outer waters. The lowest was given outer waters, as were any close second and any likely form with one or two more bound waters, which may last only among outer ones. The lowest of those was then taken, by that method and the potential's vibrations, or by DFT's own where those were in doubt. It's used in every method. The model with no outer waters uses the form from which that cluster was begun, which needn't be its own lowest. Except under its clusters, a species is described below as it is with no outer waters.", "outer_waters": "The learned potential searched about 250 arrangements of the outer waters on that form, and B3LYP-D4 relaxed the whole of the likeliest cluster in which the solute keeps its protons and ligands. Its vibrations are from one-sided differences of DFT's forces, less the potential's estimate of their anharmonic error. A solute X has the chemical potential of X(H₂O)₁₂, less that of (H₂O)₁₂ at a twelfth of the liquid's concentration. One minimum so stands for the liquid's many arrangements. Bound waters may come off as it relaxes, which leaves more than 12 outer ones, and those further ones are subtracted at water's own chemical potential. The solute's conformation isn't searched again among the waters, so it may keep an inner hydrogen bond that they would really open. A free ligand, or an ion with only water's ligands, usually has the mean of two or three independent searches. Any CCSD(T) value with outer waters is ωB97M-V's, plus what CCSD(T) changes in the reaction without them, in which each proton is for this counted as H₃O⁺ less H₂O. There is none if a species has another form among the waters.", "free_energies": "All methods share the terms for nuclear motion: a rigid rotor with B3LYP-D4's unscaled harmonic vibrations, from differences of its forces, with Grimme's free-rotor entropy for modes under about 100 cm⁻¹. Small imaginary wavenumbers, which waters' nearly free turns often give, count as real. The terms include the spin's multiplicity and the symmetry number, which for a complex and its clusters is that of its donors on the nearest ideal polyhedron, halved if it's chiral and its ligand isn't. A linear complex has the whole molecule's, if that is larger. Other forms, conformers and orbital degeneracy aren't counted. Solutes are at 1 mol/L, and water is the pure liquid.", "energies": "Final energies are single points by PySCF, in the def2-TZVPD basis with density fitting, in SMD's continuum of water at 25 °C, with SMD18's radii for Br and I and at least 2 Å for each metal. Elements past Kr have def2's scalar-relativistic core potentials, and there is no other relativity, no spin–orbit coupling and no counterpoise correction. The second continuum is C-PCM, with 1.2 times the van der Waals radii (1.32 Å for H, and at least 2.4 Å for metals) and no surface tensions. The values in a vacuum are on the same structures. There most ions with two or more negative charges don't bind their last electrons, which only the basis holds in. CCSD(T) is a composite estimate of its basis limit in a vacuum, with ωB97M-V's solvation energy added: Hartree–Fock in quadruple zeta, MP2's correlation extrapolated from triple and quadruple zeta (both by PySCF), and Psi4's DLPNO-CCSD(T) less its local MP2 in triple zeta, with its normal cut-offs, but for a tight one on pairs and looser ones on triples. The bases are jun-cc-pV(n+d)Z for H, B to F and Al to Cl, cc-pwCVnZ for the d block, and aug-cc-pwCVnZ less its highest diffuse shell for the heavier p block, with core potentials from Cu on. The d block's outer cores and the heavier p block's d shells are correlated, and other cores are frozen. On 14 small reactions of ours, the local approximation was 0.014 eV (0.6% of their mean size) from canonical CCSD(T) on average, and at most 0.04 eV (3%), and bound every complex a little too weakly.", "water": "With outer waters, a water molecule's chemical potential is the step from (H₂O)₁₂ to (H₂O)₁₃, by the means of about 16 searches of each. Without them, it's that of one molecule in the continuum, at 55.34 mol/L.", "properties": "Charges, spins and Wiberg's bond orders are of ωB97M-V's orbitals in SMD, in intrinsic atomic orbitals that are built on the free atoms' Hartree–Fock orbitals. The frontier levels are that calculation's too, where the lowest empty one is often a diffuse state, and the dipole is about the centre of mass.", "tests": "Of 464 species that were searched again with twice the starts, 13 came out over 14 kJ/mol lower with outer waters, which is 2.5 powers of ten in a constant, and 13 as much higher. The largest fall was 25 kJ/mol. Of 925 searches of outer waters on ions that had several, 1 ended over 25 kJ/mol above their middle one, or the lower of two. Such a stray is left out, but wouldn't be noticed in a complex with a ligand, which nearly always has only one. In 189 reactions with no outer waters, ωB97M-V/def2-QZVPPD was 2.9 kJ/mol from the main method on average (4.2% of their free energies' mean size). In 189 reactions with no outer waters, ωB97M-V by Psi4 was 0.9 kJ/mol from the main method on average (1.3% of their free energies' mean size).", "runs": "The runs below include those on rival forms, whose warnings needn't apply to the forms that are used."}, "doubts": ["Some of these results are doubtful; see the notes after them."], "results": [{"model": "with 12 outer waters", "equation": "[Pd(H₂O)₄]²⁺ + C₂H₄NO₂⁻ ⇌ [Pd(C₂H₄NO₂)(H₂O)₂]⁺ + 2 H₂O", "known_error": "Against 553 binding constants that were measured, or follow from measured constants, ωB97M-V's values with 12 outer waters were 2.5 powers of ten off on average (50% of their mean size), with a mean error of +1.8. The other methods' average misses were: PBE0-D3(BJ) 3.3, r²SCAN-D4 2.9, CCSD(T) 2.5 (on 131). Between like-charged cases that differ only in the ion or the ligand, the 2741 changes were off by 67% of their measured mean size, and 92% of the 1754 of a power of ten or more had the right sign. Within one oxidation state, the 2708 changes were off by 67% of their measured mean size, and 92% of the 1736 of a power of ten or more had the right sign. The check of ωB97M-V, whose marks were 2 powers of ten, 50% and 85%, was missed. For the 172 with a ligand that we class, like this one, as binding by two donors, the mean error was +2.3, with a standard deviation of 1.8. For the 137 with this case's charges, the mean error was +1.3, with a standard deviation of 2.0. For the 11 with this ion, the mean error was +0.3, with a standard deviation of 1.9. For the 20 with this ligand, the mean error was +0.5, with a standard deviation of 1.9.", "scatter": "Independent searches of one solute's outer waters scatter by about 6 kJ/mol, which here is a standard deviation of about 1.3 in the value.", "log₁₀ K of binding": {"ωB97M-V": 14.9, "PBE0-D3(BJ)": 16.1, "r²SCAN-D4": 15.0, "CCSD(T)": 18.3}, "agreement": "The 4 methods agree in sign, and span 3.4, or 23% of ωB97M-V's value. They share the structures and the model of the water, whose errors aren't in that spread."}, {"model": "with no outer waters", "equation": "[Pd(H₂O)₄]²⁺ + C₂H₄NO₂⁻ ⇌ [Pd(C₂H₄NO₂)(H₂O)₂]⁺ + 2 H₂O", "known_error": "Against 553 binding constants that were measured, or follow from measured constants, ωB97M-V's values with no outer waters were 9.3 powers of ten off on average (185% of their mean size), with a mean error of +9.3. The other methods' average misses were: PBE0-D3(BJ) 10.0, r²SCAN-D4 10.1, LC-ωPBE-D3(BJ) 10.4, CCSD(T) 9.1 (on 188). Between like-charged cases that differ only in the ion or the ligand, the 2741 changes were off by 121% of their measured mean size, and 93% of the 1754 of a power of ten or more had the right sign. Within one oxidation state, the 2708 changes were off by 120% of their measured mean size, and 93% of the 1736 of a power of ten or more had the right sign. The check of ωB97M-V, whose marks were 2 powers of ten, 50% and 85%, was missed. For the 172 with a ligand that we class, like this one, as binding by two donors, the mean error was +9.8, with a standard deviation of 4.6. For the 137 with this case's charges, the mean error was +7.7, with a standard deviation of 4.2. For the 11 with this ion, the mean error was +6.0, with a standard deviation of 3.2. For the 20 with this ligand, the mean error was +7.0, with a standard deviation of 3.0.", "log₁₀ K of binding": {"ωB97M-V": 28.1, "PBE0-D3(BJ)": 30.0, "r²SCAN-D4": 30.4, "LC-ωPBE-D3(BJ)": 29.7, "CCSD(T)": 31.5}, "agreement": "The 5 methods agree in sign, and span 3.4, or 12% of ωB97M-V's value. They share the structures and the model of the water, whose errors aren't in that spread.", "in_another_continuum": {"ωB97M-V in C-PCM": 36.2}}], "free_energy's_parts_kJ_per_mol": {"ωB97M-V energy in a vacuum": -998.0, "ωB97M-V SMD solvation": 852.1, "B3LYP-D4 nuclear motion, with spin and symmetry": -14.4, "total with no outer waters": -160.3, "ωB97M-V change to the model with outer waters": 75.5, "total with 12 outer waters": -84.8}, "species": [{"species": "[Pd(H₂O)₄]²⁺", "spin": "singlet", "spins_tried": ["singlet"], "coordination_number": 4, "shape": "square planar", "bonds_to_the_centre": [{"donor": "H₂O", "B3LYP-D4_lengths_Å": [2.037, 2.037, 2.039, 2.039], "ωB97M-V_bond_orders": [0.34, 0.34, 0.33, 0.33]}], "ωB97M-V_charges_e": {"Pd": 1.11, "H₂O, on average": 0.22}, "most_positive_proton": {"on": "O", "ωB97M-V_charge_e": 0.457, "B3LYP-D4_bond_length_Å": 0.976}, "ωB97M-V_levels_eV": {"highest filled": -11.048, "lowest empty": -1.159}, "ωB97M-V_dipole_D": 3.67, "ωB97M-V_SMD_solvation_energy_kJ_per_mol": -980.7, "CCSD_T1_diagnostic": 0.0158, "B3LYP-D4_zero_point_energy_kJ_per_mol": 270.7, "B3LYP-D4_symmetric_stretch_of_the_bonds_to_the_centre_cm⁻¹": 446, "symmetry_number": 8, "searched": {"relaxations by the learned potential": 264, "constitutions ranked by DFT": 4, "forms that DFT began to relax": 5}, "its_clusters_with_outer_waters": [{"hydrogen_bonds_given_to_the_outer_waters": 8, "hydrogen_bonds_taken_from_them": 2, "ωB97M-V_charge_on_them_e": 0.71, "B3LYP-D4_bonds_to_the_centre_Å": {"H₂O": [2.032, 2.036, 2.036, 2.044]}, "ωB97M-V_chemical_potential_less_that_with_no_outer_waters_kJ_per_mol": -66.3}, {"hydrogen_bonds_given_to_the_outer_waters": 8, "hydrogen_bonds_taken_from_them": 2, "ωB97M-V_charge_on_them_e": 0.65, "B3LYP-D4_bonds_to_the_centre_Å": {"H₂O": [2.03, 2.038, 2.04, 2.048]}, "ωB97M-V_chemical_potential_less_that_with_no_outer_waters_kJ_per_mol": -47.0}, {"hydrogen_bonds_given_to_the_outer_waters": 8, "hydrogen_bonds_taken_from_them": 2, "ωB97M-V_charge_on_them_e": 0.74, "B3LYP-D4_bonds_to_the_centre_Å": {"H₂O": [2.034, 2.034, 2.035, 2.043]}, "ωB97M-V_chemical_potential_less_that_with_no_outer_waters_kJ_per_mol": -60.4}]}, {"species": "C₂H₄NO₂⁻", "spin": "singlet", "most_positive_proton": {"on": "N", "ωB97M-V_charge_e": 0.298, "B3LYP-D4_bond_length_Å": 1.021}, "ωB97M-V_most_negative_donor's_charge_e": -0.8, "ωB97M-V_levels_eV": {"highest filled": -9.152, "lowest empty": 1.204}, "ωB97M-V_dipole_D": 8.14, "ωB97M-V_SMD_solvation_energy_kJ_per_mol": -314.9, "CCSD_T1_diagnostic": 0.0159, "B3LYP-D4_zero_point_energy_kJ_per_mol": 174.2, "symmetry_number": 1, "searched": {"relaxations by the learned potential": 132, "constitutions ranked by DFT": 1, "forms that DFT began to relax": 1}, "its_clusters_with_outer_waters": [{"hydrogen_bonds_given_to_the_outer_waters": 0, "hydrogen_bonds_taken_from_them": 6, "ωB97M-V_charge_on_them_e": -0.44, "ωB97M-V_chemical_potential_less_that_with_no_outer_waters_kJ_per_mol": -21.5}, {"hydrogen_bonds_given_to_the_outer_waters": 0, "hydrogen_bonds_taken_from_them": 6, "ωB97M-V_charge_on_them_e": -0.46, "ωB97M-V_chemical_potential_less_that_with_no_outer_waters_kJ_per_mol": -17.7}, {"hydrogen_bonds_given_to_the_outer_waters": 0, "hydrogen_bonds_taken_from_them": 5, "ωB97M-V_charge_on_them_e": -0.42, "ωB97M-V_chemical_potential_less_that_with_no_outer_waters_kJ_per_mol": -10.9}]}, {"species": "[Pd(C₂H₄NO₂)(H₂O)₂]⁺", "spin": "singlet", "spins_tried": ["singlet"], "coordination_number": 4, "shape": "square planar", "opposite_each_other": ["H₂O and amine N of C₂H₄NO₂", "H₂O and carboxyl O of C₂H₄NO₂"], "bonds_to_the_centre": [{"donor": "carboxyl O of C₂H₄NO₂", "B3LYP-D4_lengths_Å": [1.984], "ωB97M-V_bond_orders": [0.42]}, {"donor": "amine N of C₂H₄NO₂", "B3LYP-D4_lengths_Å": [2.014], "ωB97M-V_bond_orders": [0.48]}, {"donor": "H₂O", "B3LYP-D4_lengths_Å": [2.084, 2.094], "ωB97M-V_bond_orders": [0.26, 0.25]}], "ωB97M-V_charges_e": {"Pd": 0.98, "C₂H₄NO₂": -0.33, "H₂O, on average": 0.18}, "most_positive_proton": {"on": "O", "ωB97M-V_charge_e": 0.449, "B3LYP-D4_bond_length_Å": 0.974}, "ωB97M-V_levels_eV": {"highest filled": -10.255, "lowest empty": -0.275}, "ωB97M-V_dipole_D": 15.88, "ωB97M-V_SMD_solvation_energy_kJ_per_mol": -381.9, "CCSD_T1_diagnostic": 0.02, "B3LYP-D4_zero_point_energy_kJ_per_mol": 320.6, "symmetry_number": 1, "searched": {"relaxations by the learned potential": 352, "constitutions ranked by DFT": 30, "forms that DFT began to relax": 7}, "B3LYP-D4_harmonic_wavenumbers_cm⁻¹": "109i 63i 76 89 142 156 172 202 307 369 415 417 499 536 573 588 601 699 733 758 776 919 953 1045 1153 1169 1305 1322 1374 1415 1569 1593 1594 1688 3088 3154 3457 3523 3712 3716 3783 3787", "B3LYP-D4_atoms_Å": "Pd 0.000 0.000 0.000; N 0.955 -0.863 1.549; C 0.649 -2.317 1.570; C 0.199 -2.800 0.200; O -0.169 -1.869 -0.643; O 0.148 -3.994 -0.079; H 0.697 -0.420 2.436; H 1.961 -0.707 1.420; H -0.185 -2.493 2.266; H 1.515 -2.895 1.917; O 0.204 1.923 0.776; O -1.046 0.765 -1.646; H -0.332 2.586 0.304; H 1.121 2.249 0.734; H -0.573 1.480 -2.108; H -1.224 0.088 -2.323", "its_clusters_with_outer_waters": [{"hydrogen_bonds_given_to_the_outer_waters": 5, "hydrogen_bonds_taken_from_them": 3, "ωB97M-V_charge_on_them_e": 0.27, "B3LYP-D4_bonds_to_the_centre_Å": {"carboxyl O of C₂H₄NO₂": [1.986], "amine N of C₂H₄NO₂": [2.019], "H₂O": [2.054, 2.089]}, "ωB97M-V_chemical_potential_less_that_with_no_outer_waters_kJ_per_mol": -17.2}], "the_first_cluster's_B3LYP-D4_atoms_Å": "Pd 0.000 0.000 0.000; N 0.753 -1.380 1.266; C 1.079 -2.623 0.523; C 0.437 -2.639 -0.854; O -0.132 -1.542 -1.245; O 0.481 -3.640 -1.579; H 0.074 -1.562 2.011; H 1.604 -0.967 1.698; H 0.767 -3.514 1.087; H 2.168 -2.681 0.377; O 0.185 1.502 1.388; O -0.685 1.327 -1.461; H -0.538 2.196 1.362; H 1.071 1.963 1.243; H 0.006 2.047 -1.538; H -0.667 0.863 -2.345; O -0.292 0.612 3.993; H -0.080 0.843 3.063; H -0.996 1.259 4.222; O 2.316 0.638 4.778; H 1.342 0.706 4.609; H 2.585 1.520 5.074; O -0.385 0.120 -3.846; H -0.897 0.454 -4.599; H -0.387 -0.869 -3.931; O 3.113 0.019 2.179; H 2.887 0.276 3.104; H 2.995 0.838 1.656; O -1.818 3.229 1.510; H -2.405 2.971 0.749; H -1.577 4.155 1.357; O 3.491 4.686 2.106; H 3.256 4.663 3.048; H 3.132 5.530 1.789; O -0.350 -2.612 -4.102; H 0.274 -2.926 -4.775; H -0.052 -3.029 -3.261; O 2.524 2.470 0.788; H 2.287 2.715 -0.136; H 2.846 3.291 1.232; O 2.185 1.126 -3.571; H 1.297 0.742 -3.770; H 2.530 1.430 -4.424; O -3.159 2.259 -0.614; H -3.535 2.896 -1.239; H -2.333 1.933 -1.039; O -2.351 2.499 4.160; H -2.229 2.824 3.239; H -2.217 3.278 4.721; O 1.440 2.928 -1.715; H 1.367 3.826 -2.074; H 1.810 2.366 -2.448"}], "notes_on_the_results": {"doubts": ["[Pd(H₂O)₄]²⁺: In a cluster with outer waters: It has an imaginary wavenumber of 133i cm⁻¹, which was counted as real, so it may not be a minimum.", "[Pd(C₂H₄NO₂)(H₂O)₂]⁺: It has an imaginary wavenumber of 109i cm⁻¹, which was counted as real, so it may not be a minimum."]}, "run_times": ["a search by a learned potential (OrbMol-v2, with a cheap continuum), with single points by B3LYP-D4 in C-PCM water in PySCF, 3 runs (3 to 13 atoms): 18 to 76 s each on 8 vCPUs (AMD EPYC).", "relaxation of the likeliest forms by B3LYP-D4 in C-PCM water, in PySCF, 3 runs (3 to 13 atoms): 17 to 424 s each on 4 vCPUs (AMD EPYC).", "a search by a learned potential (OrbMol-v2, with a cheap continuum), with single points and forces by B3LYP-D4 in C-PCM water in PySCF, 3 runs (13 to 19 atoms): 104 to 311 s each on 8 vCPUs (AMD EPYC, Intel Xeon).", "vibrations by B3LYP-D4 in C-PCM water, in PySCF, 3 runs (3 to 13 atoms): 5 to 297 s each on 4 vCPUs (AMD EPYC, Intel Xeon).", "def2-TZVPD single points in PySCF, in four functionals in SMD water, and in ωB97M-V also in C-PCM and a vacuum, 8 runs (3 to 16 atoms): 11 to 554 s each on 4 vCPUs (AMD EPYC).", "a search of outer waters by a learned potential (OrbMol-v2, with a cheap continuum), 7 runs (45 to 52 atoms): 503 to 818 s each on 32 vCPUs (AMD EPYC, Intel Xeon).", "relaxation with outer waters by B3LYP-D4 in C-PCM water, in PySCF, 7 runs (45 to 52 atoms): 525 to 1,097 s each on 16 vCPUs (AMD EPYC, Intel Xeon).", "vibrations with outer waters by B3LYP-D4 in C-PCM water, in PySCF, 11 runs (45 to 52 atoms): 1,059 to 2,257 s each on 32 vCPUs (AMD EPYC, Intel Xeon).", "def2-TZVPD single points in PySCF, in three functionals in SMD water, 7 runs (45 to 52 atoms): 602 to 1,349 s each on 16 vCPUs (AMD EPYC, Intel Xeon).", "relaxation of the likeliest forms by B3LYP-D4 in C-PCM water, in PySCF, 3 runs (16 to 19 atoms): 64 to 373 s each on 8 vCPUs (AMD EPYC).", "vibrations by B3LYP-D4 in C-PCM water, in PySCF (16 atoms): 191 s on 16 vCPUs (AMD EPYC)."]}